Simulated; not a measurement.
{"formula": "Ca4Se3S", "space_group": "P4/mmm", "property": "relaxed structure and formation energy", "method": {"name": "r²SCAN+rVV10", "program": "dft", "known_error": "On compounds with a large volume per atom in our tests, it missed measured formation enthalpies by 0.06 eV per atom and volumes by 1.7% on average. Its competing phases and elements may have used one too. Put on one zero, their energies agreed within 0.13 meV per atom in nine of ten, but about one magnetic run in fifty ended in another state."}, "notes": ["A learned potential took the relaxation's first steps, and DFT finished it. No distortion of lower symmetry was looked for, except any that an order of spins or orbitals brings, so the crystal may be unstable against one.", "The hull is built from a list of measured and predicted phases of these elements, in the same method. Most of those were relaxed by a learned potential and then loosely by DFT, which in a few left the potential's cell as it was.", "A label such as Ca1 counts that element's sites, in the structure's order.", "The formation energy is relative to fcc Ca, trigonal Se and orthorhombic S₈.", "The gap in r²SCAN+rVV10 is typically 20 to 30% too narrow, by our tests."], "values": {"formation_energy_eV_per_atom": -2.365, "energy_above_hull_meV_per_atom": 9, "cohesive_energy_eV_per_atom": 4.87, "band_gap_eV": 2.48, "gap_is_direct": true, "least_direct_gap_eV": 2.48, "density_g_per_cm3": 3.56, "volume_Å3_per_atom": 25.05, "magnetic_order": "none", "dimensions_of_bonding": 3, "is_polar": false, "nearest_neighbours_Å": {"Ca–S": 2.86, "Ca–Se": 2.9}, "neighbours": {"Ca1": "6 Se (4 at 2.93 and 2 at 2.95 Å) [CaSe₆ octahedron]", "Ca2": "2 Se at 2.90 Å and 4 S at 2.93 Å [CaSe₂S₄ octahedron]", "Ca3": "1 S at 2.86 Å and 5 Se (4 at 2.93 and 1 at 2.99 Å) [CaSSe₅ octahedron]", "Se1": "6 Ca (4 at 2.93 and 2 at 2.99 Å)", "Se2": "6 Ca (1 at 2.90, 4 at 2.93 and 1 at 2.95 Å)", "S": "6 Ca (2 at 2.86 and 4 at 2.93 Å)"}, "lowest_mixture_of_other_formulas": [{"formula": "CaSe", "space_group": "Fm-3m", "share_of_atoms": 0.75, "formation_energy_eV_per_atom": -2.337, "structure_is_from": "the Materials Project"}, {"formula": "CaS", "space_group": "Fm-3m", "share_of_atoms": 0.25, "formation_energy_eV_per_atom": -2.485, "structure_is_from": "the Materials Project"}], "energy_above_that_mixture_meV_per_atom": 9}, "structure": {"cell": {"a": 4.139, "c": 11.698}, "sites": [["Ca", "1a", 0, 0, 0], ["Ca", "1b", 0, 0, 0.5], ["Ca", "2h", 0.5, 0.5, 0.2556], ["Se", "1c", 0.5, 0.5, 0], ["Se", "2g", 0, 0, 0.2518], ["S", "1d", 0.5, 0.5, 0.5]], "relaxed_in": "r²SCAN+rVV10", "before_relaxation": {"source": "a calculated one from the Open Quantum Materials Database", "space_group": "P4/mmm", "cell": {"a": 4.171, "c": 11.79}, "sites": [["Ca", "1a", 0, 0, 0], ["Ca", "1b", 0, 0, 0.5], ["Ca", "2h", 0.5, 0.5, 0.2557], ["Se", "1c", 0.5, 0.5, 0], ["Se", "2g", 0, 0, 0.252], ["S", "1d", 0.5, 0.5, 0.5]]}}, "notes_on_the_results": {"notes": ["Through its 6 Se, Ca1 shares edges with 12 Ca, and corners with 6 Ca (Ca–Se–Ca 180°). Through its 2 Se and 4 S, Ca2 shares edges with 12 Ca, and corners with 6 Ca (Ca–Se/S–Ca 180°). Through its 5 Se and 1 S, Ca3 shares edges with 12 Ca, and corners with 6 Ca (Ca–S/Se–Ca 178 to 180°).", "Another structure of this formula, one from Alexandria in space group P2/c, lies 3 meV per atom below the crystal, which counts as a tie, and has nearly the same volume.", "No moments survive from a start with parallel spins.", "The band gap is direct, at Γ."]}, "run_times": {"relaxation_and_ground_state": ["The learned potential PET-MAD, first guess at the structure, which DFT may not use (8 atoms): 14 s on 4 vCPUs (AMD EPYC).", "r²SCAN+rVV10 single point, 2 runs (8 atoms): 11 s (50 k-points, spin-polarised) and 18 s (196 k-points) on 4 vCPUs (AMD EPYC).", "r²SCAN+rVV10 relaxation (8 atoms, 50 k-points, 5 steps): 16 s on 4 vCPUs (AMD EPYC).", "r²SCAN+rVV10 single point with band energies, 2 runs (8 atoms, 50 k-points): 12 s (bands at 8 k-points) and 20 s (bands at 40 k-points) on 4 vCPUs (AMD EPYC).", "Together these used 6.1 vCPU-minutes."]}}